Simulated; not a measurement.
{"formula": "AlSb0.364As0.636", "space_group": "F-43m", "property": "random alloy", "of": {"alloy": "AlSb1-xAsx", "x": 0.636}, "method": {"name": "r²SCAN+rVV10 on a special quasirandom cell of 110 atoms, at 0 K and without the entropy of mixing; the gap is HSE06's without spin–orbit coupling, self-consistent on one k-point, plus what a dense mesh adds in the end members, and with degenerate band edges averaged", "program": "The DFT code, and icet 4.0 for the arrangement", "known_error": "In our tests on 14 alloys of tetrahedral semiconductors, the gap (with spin–orbit coupling, where that was calculated) was on average 0.2 eV narrower than the measured one (mostly at low temperature); outside the nitrides the bowing was on average 0.1 eV off, and usually too small; and six alloys' interaction parameters lay on average 0.03 eV from those fitted to phase diagrams, usually above."}, "notes": ["The distances are means over each shared site's 4 nearest atoms.", "The formation energy is relative to fcc Al, rhombohedral Sb and grey As.", "Our list of phases has no other structure of this formula, so none was compared.", "Coordinates of k are in the reciprocal axes of the conventional cell."], "caution": "Some of these results are doubtful; see the notes after them.", "structure": {"cell": {"a": 5.842}, "sites": [["Al", "4a", 0, 0, 0], [{"Sb": 0.364, "As": 0.636}, "4c", 0.25, 0.25, 0.25]], "relaxed_in": "r²SCAN+rVV10", "starting_structure": "one between the relaxed AlSb and AlAs, both begun in the structure of AlSb, which is a measured one from the Crystallography Open Database"}, "values": {"band_gap_eV": 1.82, "band_gap_with_spin_orbit_eV": 1.68, "gap_type": "indirect", "valence_top_at": "Γ", "conduction_bottom_at": "near k = (0.89, 0, 0)", "bowing_at_this_x_eV": 0.84, "end_members_gaps_in_this_structure_eV": {"AlSb": 1.76, "AlAs": 2.15}, "mixing_energy_meV_per_atom": 27.0, "interaction_parameter_eV_per_shared_site": 0.233, "formation_energy_eV_per_atom": -0.446, "density_g_per_cm3": 3.96, "volume_Å3_per_atom": 24.92, "volume_above_vegards_law_percent": -0.1, "mean_nearest_neighbour_distances_Å": {"Al–Sb": 2.63, "Al–As": 2.48}}, "ground_state": {"method": "r²SCAN+rVV10", "program": "dft", "energy_above_hull_meV_per_atom": 27}, "notes_on_the_results": {"notes": ["The valence top is the mean of levels that lie up to 0.17 eV apart in this cell.", "The gap with spin–orbit coupling is HSE06's, less the 0.14 eV that the coupling takes from r²SCAN+rVV10's gap in this cell.", "The structure is the supercell's average, in AlSb's symmetry, and the atoms lie up to 0.26 Å from its sites. A learned potential took the relaxation's first steps, and DFT finished it."]}, "run_times": {"this_property": ["r²SCAN+rVV10 single point, 7 runs (2 atoms): from 2 s (9×9×9 k-mesh) to 8 s (6×6×6 k-mesh, spin-polarised) on 4 vCPUs, summing to 33 s.", "r²SCAN+rVV10 relaxation, 2 runs (2 atoms, 6×6×6 k-mesh, 4 steps): 4 to 6 s each on 4 vCPUs.", "r²SCAN+rVV10 relaxation (110 atoms, 2×2×2 k-mesh, 4 steps): 26 min on 16 vCPUs (AMD EPYC).", "r²SCAN+rVV10 single point with band energies, 8 runs (2 atoms): from 1 s (6×6×6 k-mesh, bands at 52 k-points) to 3 s (55 k-points, bands at 5 k-points) on 4 vCPUs, summing to 15 s.", "r²SCAN+rVV10 single point with band energies (110 atoms, 1 k-point, bands at 8 k-points): 16 min on 16 vCPUs (AMD EPYC).", "r²SCAN+rVV10+SOC single point with band energies, 4 runs (2 atoms): from 6 s (55 k-points, bands at 5 k-points) to 14 s (5×5×5 k-mesh, bands at 9 k-points) on 4 vCPUs, summing to 38 s.", "r²SCAN+rVV10+SOC single point with band energies (110 atoms, 1 k-point, bands at 2 k-points): 12 min on 32 vCPUs (AMD EPYC).", "The learned potential PET-MAD, first guess at the structure, which DFT may not use (2 atoms): 12 s on 4 vCPUs (Intel Xeon).", "The learned potential PET-MAD, relaxations of the shaken end members, with the choice of their supercell (110 atoms): 40 s on 4 vCPUs (Intel Xeon).", "HSE06 single point with band energies, 4 runs (2 atoms, bands at 5 k-points): from 7 s (6×6×6 k-mesh) to 26 s (55 k-points) on 16 vCPUs, summing to 62 s.", "icet and the learned potential PET-MAD, search for a special quasirandom structure, and its relaxation to start DFT from (110 atoms): 37 s on 4 vCPUs (Intel Xeon).", "HSE06 single point with unfolded bands (110 atoms, 1 k-point, bands at 3 k-points): 14 min on 32 vCPUs (AMD EPYC).", "Together these used 26 vCPU-hours.", "Of these, the runs added for a random alloy's supercell used 26 vCPU-hours.", "Its runs, timed or not, include those on its pure end members."]}}